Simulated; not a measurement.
{"formula": "Li2YAsO", "space_group": "P4/mmm", "property": "spin–orbit splittings at the band edges", "method": {"name": "r²SCAN with spin–orbit coupling", "program": "dft", "known_error": "In our tests on 11 semiconductors with no atom heavier than tellurium, r²SCAN's split-off energies were typically 5% under the measured ones (in Carrier and Wei, arXiv:cond-mat/0403409), while its gaps are usually too narrow, and its spin splittings have had only one test against measurement (Sakano et al., arXiv:1205.3005)."}, "notes": ["The bands, and so the gap, were made self-consistent with spin–orbit coupling, with no atom moved.", "The crystal has an inversion, which with time reversal keeps every level twofold, so no band's spins are split."], "caution": "Some of these results are doubtful; see the notes after them.", "structure": {"cell": {"a": 4.092, "c": 4.559}, "sites": [["Li", "2e", 0, 0.5, 0.5], ["Y", "1a", 0, 0, 0], ["As", "1c", 0.5, 0.5, 0], ["O", "1b", 0, 0, 0.5]], "relaxed_in": "r²SCAN", "starting_structure": "a calculated one from the Alexandria database"}, "values": {"r²SCAN_gap_without_the_coupling_eV": 0.27, "r²SCAN_gap_with_the_coupling_eV": 0.15, "valence_top_at": "Z", "conduction_bottom_at": "Z", "valence_spin_splitting_meV": 0, "valence_spin_splitting_coefficient_α_eV_Å": 0, "conduction_spin_splitting_meV": 0, "conduction_spin_splitting_coefficient_α_eV_Å": 0}, "ground_state": {"method": "r²SCAN", "program": "dft", "energy_above_hull_meV_per_atom": 36, "magnetic_order": "none"}, "notes_on_the_results": {"notes": ["In so narrow a gap the coupling may have inverted the bands, which this calculation doesn't check.", "Without the coupling, neither edge is a threefold level that lies clear of the other bands, so no split-off energy is given.", "The remaining notes are on the crystal's structure and ground state.", "In r²SCAN, a gap as narrow as this crystal's is often half the real one, or less."]}, "run_times": {"this_property": ["r²SCAN+SOC single point with band energies (5 atoms, 192 k-points, with a search for the band edges over many further k-points): 10 s on 16 vCPUs (Intel Xeon)."]}}